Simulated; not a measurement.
{"formula": "Sn", "space_group": "Fd-3m", "property": "the elastic constants, and the bulk, shear and Young's moduli", "method": {"name": "small strains, starting from the crystal as relaxed in SCAN", "program": "VASP 6.6.1", "run_in": "SCAN", "as_run": ["VASP strained the relaxed crystal, in SCAN."], "in_general": "The cell is strained slightly along each independent direction, its atoms are relaxed, and the elastic constants are read from the stresses, in the ground state's own method and magnetic order. The moduli are Hill's means for a dense polycrystal at 0 K. They say how a perfect crystal gives at first, and nothing of when it yields or breaks. Our DFT code, VASP or ABINIT gives the forces and stresses, and our own scripts fit the constants to them. Outside our DFT code they also relax the atoms, and they correct VASP's stress for its cutoff."}, "notes": ["VASP strained the relaxed crystal, in SCAN."], "values": {"bulk_modulus_in_GPa": 42, "shear_modulus_in_GPa": 23, "Young's_modulus_in_GPa": 58}, "structure": {"origin_choice": 2, "cell": {"a": 6.544}, "sites": [["Sn", "8a", 0.125, 0.125, 0.125]], "relaxed_in": "SCAN", "starting_structure": "a measured one from the Crystallography Open Database"}, "notes_on_the_results": {"notes": ["Elastic constants in GPa (atoms relaxed under strains of about 2%): C₁₁ = 63.6, C₁₂ = 31.6, C₄₄ = 28.8.", "A polycrystal, by Hill's mean: bulk modulus 42.3 GPa, shear modulus 22.7 GPa, Young's modulus 57.9 GPa, Poisson's ratio 0.27."]}, "run_times": {"this_calculation": ["The learned potential PET-OMat, finite-difference Hessian to precondition DFT's relaxation, 2 runs (2 atoms): 10 to 11 s each on 4 vCPUs (AMD EPYC).", "VASP, SCAN relaxation in a fixed cell for the elastic constants, 2 runs (2 atoms, 18×18×18 k-mesh, 3 steps): 44 min to 1.8 h each on 16 vCPUs.", "Together these used 41 vCPU-hours."]}}